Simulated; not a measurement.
{"formula": "HoCo2Ge2", "space_group": "I4/mmm", "property": "magnetic moments under pressure", "method": {"name": "r²SCAN, from cells of slightly less and more volume with the shape and atoms relaxed, at 0 K", "program": "our DFT code", "known_error": "In our tests of r²SCAN on three strongly magnetic metals, the net moment's fall with pressure was within 12% of the measured one in two of them, but three times too small in YFe₂, and in 29 crystals whose d ln m/d ln V was 1 or more, another meta-GGA found no magnetic order in half, and typically differed by a factor of two in the rest; none of those tests used our PAW files with 4f in the core."}, "notes": ["The remaining notes are on the crystal's structure and ground state.", "Ho is calculated as trivalent, with its 4f electrons held in the core, so their moment and levels are left out. Its PAW file is pslibrary's, regenerated with an added f projector that was set by agreement with VASP.", "r²SCAN can give a metal moments that are too large, or that the real one lacks, and can choose the wrong order."], "caution": "The crystal's structure or ground state is in some doubt; see the notes after the results.", "values": {"log_moment_slope_with_log_volume": 3.92, "hydrostatic_bulk_modulus_GPa": 125}, "structure": {"cell": {"a": 3.984, "c": 9.814}, "sites": [["Ho", "2a", 0, 0, 0], ["Co", "4d", 0, 0.5, 0.25], ["Ge", "4e", 0, 0, 0.3703]], "relaxed_in": "r²SCAN", "starting_structure": "a calculated one from the Materials Project"}, "ground_state": {"method": "r²SCAN", "program": "our DFT code", "energy_above_hull_meV_per_atom": 0, "magnetic_order_without_4f_moments": "antiferromagnetic"}, "notes_on_the_results": {"notes": ["With 2% less and more volume (steps of 0.02 in ln V), and the shape and atoms relaxed, in the same magnetic order, the pressure changes by +2.62 and −2.39 GPa, which is a bulk modulus of 125 GPa. Each 1% of volume changes a by 0.37% and c by 0.25%.", "The integral of the spin density's size, which is 0.42 μB per atom, changes by −8.10% when squeezed and by +7.60% when stretched, so d ln m/d ln V is 3.92.", "The remaining notes are on the crystal's structure and ground state.", "In its magnetic order, a distortion strains the crystal by up to 1.1%, which is averaged out in the structure that is given."]}, "run_times": {"this_property": ["Our DFT code, r²SCAN relaxation in a fixed cell, 6 runs (10 atoms, 560 k-points, spin-polarised): from 19 s (2 steps) to 39 s (3 steps) on 16 vCPUs (AMD EPYC), summing to 2.8 min."]}}